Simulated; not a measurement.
{"formula": "SrRhF5", "space_group": "C2/c", "property": "orbital make-up of the electronic states", "method": {"name": "r²SCAN, with Löwdin's projections of the states", "program": "our DFT code", "known_error": "In our tests on 61 crystals, our DFT code and VASP agreed within 0.05 eV on a centre and 1 point on a share nine times in ten, but another choice of orbitals often changes a share by 10 to 60% of itself, and typically moves a centre by 0.1 eV, or by 0.3 for an early metal's d and 0.7 for a metal's p."}, "notes": ["Our DFT code projects the states on free atoms' orbitals, made orthogonal by Löwdin's method, and our own script averages over energy, so counts and shares are approximate.", "A shell's centre is the mean energy of the middle 80% of its filled states, over all its element's atoms, and its marks are the means around their 10% and 90% points. Its count includes its share of the bonds, so a formally empty shell has one too.", "What a shell has below the lowest energy that is counted, as in the 2s bands of N, O and F, is left out, so its count can be short.", "Energies are from the valence-band top, and states are counted down to −12 eV. A shell may have gaps between its marks, so its centre is a mean and needn't be a level. Weight in a distant band can pull a mark far out, and the centre too.", "The shares of the highest filled and the lowest empty state are means over any states that are degenerate with them. Those within 0.3 eV can differ, since a flatter band nearby can outweigh that state.", "The rest of the states lies in shells that aren't named, such as most elements' outer s, or in no orbital, as between the atoms. Most metals' empty p shells aren't projected on, so their neighbours' counts and shares take in part of that weight.", "The empty d shell of Sr is projected on for the shares, and not for the counts.", "The d shell of Sr is wide enough to take in part of the neighbours' states, so its weight in the filled states can be too high.", "The remaining notes are on the crystal's structure and ground state.", "In our tests on compounds of Rh, Ir, Pd, Pt or Au with oxygen or a halogen, the gap in r²SCAN was typically 30 to 50% narrower than HSE06's, which may itself be too wide."], "values": {"filled_shells": {"Rh 4d": {"electrons_per_atom": 7.0, "centre_eV": -2.04, "lower_mark_eV": -6.2, "upper_mark_eV": -0.1}, "F 2p": {"electrons_per_atom": 5.6, "centre_eV": -4.29, "lower_mark_eV": -6.1, "upper_mark_eV": -2.5}}, "shares_within_0.3_eV_of_the_valence_band_top_percent": {"Rh 4d": 71, "F 2p": 27, "Sr 4d": 1, "the rest": 1}, "shares_within_0.3_eV_of_the_conduction_band_bottom_percent": {"Rh 4d": 74, "F 2p": 17, "Sr 4d": 1, "the rest": 8}, "shares_of_the_highest_filled_state_percent": {"Rh 4d": 70, "F 2p": 29, "the rest": 1}, "shares_of_the_lowest_empty_state_percent": {"Rh 4d": 75, "F 2p": 15, "Sr 4d": 1, "the rest": 9}}, "structure": {"cell": {"a": 9.442, "b": 6.84, "c": 7.778, "beta": 114.43}, "sites": [["Sr", "4e", 0, 0.4547, 0.25], ["Rh", "4a", 0, 0, 0], ["F", "4e", 0, 0.0783, 0.25], ["F", "8f", 0.0134, 0.2869, 0.9717], ["F", "8f", 0.2267, 0.0245, 0.6172]], "relaxed_in": "r²SCAN", "starting_structure": "a calculated one from the Alexandria database"}, "ground_state": {"method": "r²SCAN", "program": "our DFT code", "energy_above_hull_meV_per_atom": 48, "magnetic_order": "none"}, "notes_on_the_results": {"notes": ["The remaining notes are on the crystal's structure and ground state.", "Another structure of this formula, one built by analogy with a form of SrFeF₅, in space group P2_1/c, lies 46 meV per atom below the crystal."]}, "run_times": {"this_property": ["Our DFT code, r²SCAN single point with density of states, 2 runs (14 atoms, 100 k-points, 968-point k-mesh for the density of states): 24 to 26 s each on 16 vCPUs (AMD EPYC).", "Of these, the runs added for the analysis of the shells (methods run: r²SCAN) used 6.9 vCPU-minutes.", "Of these, the runs added for the analysis of the band edges (methods run: r²SCAN) used 6.4 vCPU-minutes.", "A calculation may also rest on runs that weren't added for it."]}}